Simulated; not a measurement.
{"formula": "C14H15NO6", "space_group": "P-1", "property": "effective masses", "method": {"name": "r²SCAN+rVV10 without spin–orbit coupling or phonons, as the bare bands' conductivity masses, averaged over each edge's carriers at 300 K", "program": "The DFT code and BoltzTraP2 26.3.1"}, "notes": ["A carrier's mass is the harmonic mean over directions.", "The distance to the next band is the least at one k-point, among the states within 0.1 eV of the edge.", "A density-of-states mass gives the effective density of states at 300 K, and can lie under the conductivity mass where a band isn't parabolic.", "Values are capped at 50 mₑ. A heavier mass is only rough, and the interpolation's noise can make it far too light.", "Coordinates of k are in the reciprocal axes of the conventional cell.", "The remaining notes are on the crystal's structure and ground state.", "In a crystal of molecules, the gap in r²SCAN+rVV10 was typically 35 to 45% narrower than by G₀W₀ in our tests."], "caution": "Some of these results are doubtful; see the notes after them.", "structure": {"cell": {"a": 7.588, "b": 8.179, "c": 12.318, "alpha": 78.74, "beta": 73.14, "gamma": 66.13}, "sites": [["C", "2i", 0.0518, 0.1839, 0.291], ["C", "2i", 0.0718, 0.7041, 0.9295], ["C", "2i", 0.0709, 0.8137, 0.1015], ["C", "2i", 0.1328, 0.1377, 0.8629], ["C", "2i", 0.1127, 0.6447, 0.7315], ["C", "2i", 0.1336, 0.2468, 0.0314], ["C", "2i", 0.1688, 0.7374, 0.999], ["C", "2i", 0.1755, 0.6064, 0.8281], ["C", "2i", 0.215, 0.5968, 0.3427], ["C", "2i", 0.2345, 0.1677, 0.9297], ["C", "2i", 0.2207, 0.5184, 0.6416], ["C", "2i", 0.2686, 0.4812, 0.4479], ["C", "2i", 0.2927, 0.9794, 0.4705], ["C", "2i", 0.3545, 0.0543, 0.3498], ["H", "2i", 0.0544, 0.6553, 0.3527], ["H", "2i", 0.1524, 0.84, 0.1504], ["H", "2i", 0.2102, 0.0761, 0.7837], ["H", "2i", 0.1752, 0.9304, 0.4789], ["H", "2i", 0.2141, 0.278, 0.0789], ["H", "2i", 0.2152, 0.3708, 0.4682], ["H", "2i", 0.2412, 0.08, 0.5309], ["H", "2i", 0.2804, 0.5153, 0.2706], ["H", "2i", 0.2699, 0.7059, 0.3245], ["H", "2i", 0.3084, 0.488, 0.8328], ["H", "2i", 0.3935, 0.1331, 0.902], ["H", "2i", 0.4008, 0.9548, 0.2896], ["H", "2i", 0.4202, 0.8663, 0.4918], ["H", "2i", 0.4283, 0.426, 0.4411], ["H", "2i", 0.4727, 0.1035, 0.3389], ["O", "2i", 0.0545, 0.0372, 0.2838], ["O", "2i", 0.1735, 0.5933, 0.5423], ["O", "2i", 0.1932, 0.2126, 0.3187], ["O", "2i", 0.34, 0.3674, 0.6554], ["O", "2i", 0.4553, 0.7001, 0.8581], ["O", "2i", 0.471, 0.6839, 0.0328], ["N", "2i", 0.3793, 0.7036, 0.9607]], "relaxed_in": "r²SCAN+rVV10", "starting_structure": "a measured one from the Crystallography Open Database"}, "values": {"electron_mass_mₑ": 40, "electron_masses_by_direction_mₑ": {"at 7° from [1−10]": 14, "at 2° from [110]": "over 50", "normal to the ab plane": "over 50"}, "electron_density_of_states_mass_mₑ": 13, "effective_density_of_conduction_states_at_300_K_per_cm3": 1.1e+21, "conduction_bottom_at": "zone-boundary point k = (0, 0.5, 0.5)", "distance_to_the_next_conduction_band_eV": 0.11, "hole_mass_mₑ": "over 50", "hole_masses_by_direction_mₑ": {"at 19° from [011]": 25, "at 11° from [01−1]": "over 50", "at 11° from the normal to the bc plane": "over 50"}, "hole_density_of_states_mass_mₑ": 15, "effective_density_of_valence_states_at_300_K_per_cm3": 1.4e+21, "valence_top_at": "zone-boundary point k = (0.5, 0.5, 0.5)", "distance_to_the_next_valence_band_eV": 0.12}, "ground_state": {"method": "r²SCAN+rVV10", "program": "dft", "energy_above_hull_meV_per_atom": 307, "magnetic_order": "none"}, "notes_on_the_results": {"notes": ["Electrons, whose edge lies at the zone-boundary point k = (0, 0.5, 0.5): 14.4 mₑ at 7° from [1−10], 180 at 2° from [110] and 1100 normal to the ab plane, with a harmonic mean of 39.5. Their density-of-states mass, with all bands and valleys, is 12.7 mₑ. At the edge's own wavevector, the next band lies 0.22 eV higher. Among the states within 0.1 eV of the edge, that vertical distance falls to about 0.11 eV.", "Holes, whose edge lies at the zone-boundary point k = (0.5, 0.5, 0.5): 25.4 mₑ at 19° from [011], 91 at 11° from [01−1] and 560 at 11° from the normal to the bc plane, with a harmonic mean of 58. Their density-of-states mass, with all bands and valleys, is 14.9 mₑ. At the edge's own wavevector, the next band lies 0.15 eV lower. Among the states within 0.1 eV of the edge, that vertical distance falls to about 0.12 eV.", "A check of the slopes at some points suggests that the interpolation makes the holes about 9% too heavy.", "The remaining notes are on the crystal's structure and ground state.", "Its volume ends 8% smaller than in the measured structure from which it began. The calculation leaves out thermal and zero-point expansion."], "on_the_method": {"known_error": "We have no test on crystals of molecules or on bands as narrow as its electrons' and holes', whose masses depend strongly on the functional, and whose real carriers often hop as small polarons."}}, "run_times": {"this_property": ["r²SCAN+rVV10 single point with band energies, 4 runs (72 atoms, 18 k-points): from 17 s (bands at 46 k-points) to 52 s (bands at 320 k-points) on 16 vCPUs, summing to 2.3 min.", "BoltzTraP2, band interpolation and Boltzmann transport (72 atoms, 5 bands, 66 irreducible k-points): 3 s on 4 vCPUs (AMD EPYC).", "Together these used 37 vCPU-minutes."]}}